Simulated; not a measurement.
{"formula": "Sc2NiRh5B2", "space_group": "P4/mbm", "property": "relaxed structure and formation energy", "method": {"name": "r²SCAN", "program": "dft", "known_error": "On magnetic metals in our tests, it missed measured formation enthalpies by 0.08 eV per atom and volumes by 2% on average. Its competing phases and elements may have used any of our builds. Put on one zero, their energies agreed within 0.13 meV per atom in nine of ten, but about one magnetic run in fifty ended in another state."}, "notes": ["A learned potential took the relaxation's first steps, and DFT finished it. No distortion of lower symmetry was looked for, except any that an order of spins or orbitals brings, so the crystal may be unstable against one.", "The hull is built from a list of measured and predicted phases of these elements, in the same method. Most of those were relaxed by a learned potential and then loosely by DFT, which in a few left the potential's cell as it was.", "In our tests the cohesive energies of 22 transition metals missed by 0.4 eV per atom on average, and a compound carries its elements' errors in proportion.", "The states at the Fermi level are averaged over about 0.1 eV.", "A label such as Rh1 counts that element's sites, in the structure's order.", "Our list of phases has no other structure of this formula, so none was compared.", "r²SCAN can give a metal moments that are too large, or that the real one lacks, and can choose the wrong order."], "values": {"formation_energy_eV_per_atom": -0.749, "energy_above_hull_meV_per_atom": 24, "cohesive_energy_eV_per_atom": 5.98, "band_gap_eV": 0.0, "states_at_fermi_level_per_eV_per_atom": 0.47, "unenhanced_sommerfeld_coefficient_mJ_per_K2_per_mol_of_atoms": 1.12, "density_g_per_cm3": 8.81, "volume_Å3_per_atom": 12.91, "magnetic_order": "ferromagnetic", "kind_of_order_is_decided_in_this_method": true, "net_moment_μB_per_formula_unit": 1.68, "dimensions_of_bonding": 3, "is_polar": false, "nearest_neighbours_Å": {"Rh–B": 2.17, "Ni–Rh": 2.58, "Sc–B": 2.59}, "neighbours": {"Sc": "3 B (1 at 2.59 and 2 at 2.82 Å), 10 Rh (2 at 2.75, 4 at 2.81 and 4 at 2.91 Å) and 2 Sc at 3.04 Å", "Ni": "8 Rh at 2.58 Å [cube]", "Rh1": "4 B at 2.24 Å, 6 Rh (4 at 2.71 and 2 at 3.04 Å) and 4 Sc at 2.75 Å", "Rh2": "2 B at 2.17 Å (89° apart), 2 Ni at 2.58 Å, 6 Rh at 2.71 to 3.04 Å and 4 Sc (2 at 2.81 and 2 at 2.91 Å)", "B": "6 Rh (4 at 2.17 and 2 at 2.24 Å) and 3 Sc (1 at 2.59 and 2 at 2.82 Å)"}, "shortest_distances_of_other_pairs_Å": {"Ni–Ni": 3.04, "Sc–Ni": 3.4}, "lowest_mixture_of_other_formulas": [{"formula": "ScRh3B", "space_group": "Pm-3m", "share_of_atoms": 0.5, "formation_energy_eV_per_atom": -0.801, "structure_is_from": "the Materials Project"}, {"formula": "ScNiRh2B", "space_group": "P4/mmm", "share_of_atoms": 0.5, "formation_energy_eV_per_atom": -0.746, "structure_is_from": "OQMD"}], "energy_above_that_mixture_meV_per_atom": 24}, "structure": {"cell": {"a": 9.222, "c": 3.036}, "sites": [["Sc", "4g", 0.1755, 0.6755, 0], ["Ni", "2a", 0, 0, 0], ["Rh", "2c", 0, 0.5, 0.5], ["Rh", "8j", 0.0707, 0.2152, 0.5], ["B", "4g", 0.3738, 0.8738, 0]], "relaxed_in": "r²SCAN", "before_relaxation": {"source": "a calculated one from the Alexandria database", "space_group": "P4/mbm", "cell": {"a": 9.23, "c": 3.108}, "sites": [["Sc", "4g", 0.1755, 0.6755, 0], ["Ni", "2a", 0, 0, 0], ["Rh", "2c", 0, 0.5, 0.5], ["Rh", "8j", 0.0715, 0.2152, 0.5], ["B", "4g", 0.3735, 0.8735, 0]]}}, "notes_on_the_results": {"notes": ["The formation energy is relative to hcp Sc (ferromagnetic in r²SCAN, unlike the real metal; the moments lower that metal by about 40 meV per Sc atom), ferromagnetic fcc Ni, fcc Rh and α-rhombohedral B."]}, "run_times": {"relaxation_and_ground_state": ["The learned potential PET-OMat, first guess at the structure, which DFT may not use (20 atoms): 7 s on 4 vCPUs (Intel Xeon).", "r²SCAN single point, 4 runs (20 atoms): from 17 s (126 k-points, light settings) to 30 s (126 k-points, spin-polarised, light settings) on 4 vCPUs (Intel Xeon), summing to 1.7 min.", "r²SCAN single point, 10 runs (spin-polarised): from 13 s (40 atoms, 72 k-points, light settings) to 1.8 min (80 atoms, 36 k-points, light settings) on 16 vCPUs, summing to 6.2 min.", "r²SCAN relaxation (20 atoms, 144 k-points, spin-polarised, 5 steps): 75 s on 16 vCPUs (Intel Xeon).", "r²SCAN single point with band energies (20 atoms, 352 k-points, bands at 114 k-points, spin-polarised): 77 s on 16 vCPUs (Intel Xeon).", "Together these used 2.4 vCPU-hours."]}}